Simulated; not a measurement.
{"formula": "EuEr2S4", "space_group": "Pnma", "property": "relaxed structure and formation energy", "method": {"name": "r²SCAN", "program": "our DFT code", "known_error": "On compounds of trivalent lanthanides with 4f in the core in our tests, it missed measured volumes by 1.5% and five formation enthalpies by 0.1 eV per atom on average. Its competing phases and elements may have used any of our builds. Put on one zero, their energies agreed within 0.13 meV per atom in nine of ten, but about one magnetic run in fifty ended in another state."}, "notes": ["A learned potential took the relaxation's first steps, and DFT finished it. No distortion of lower symmetry was looked for, except any that an order of spins or orbitals brings, so the crystal may be unstable against one.", "The hull is built from a list of measured and predicted phases of these elements, in the same method. Most of those were relaxed by a learned potential and then loosely by DFT, which in a few left the potential's cell as it was.", "A label such as Er1 counts that element's sites, in the structure's order.", "Er is calculated as trivalent, with its 4f electrons held in the core, so their moment and levels are left out. Its PAW file is pslibrary's, regenerated with an added f projector that was set by agreement with VASP.", "r²SCAN can choose the wrong magnetic order, or give one to a crystal that really has none."], "caution": "Some of these results are doubtful; see the notes after them.", "values": {"formation_energy_eV_per_atom": -2.455, "energy_above_hull_meV_per_atom": 0, "band_gap_eV": 0.18, "gap_is_direct": true, "least_direct_gap_eV": 0.18, "density_g_per_cm3": 6.2, "volume_Å3_per_atom": 23.52, "magnetic_order_without_the_4f_moments_of_Er": "antiferromagnetic", "kind_of_order_is_decided_in_this_method": false, "net_moment_without_the_4f_moments_of_Er_μB_per_formula_unit": 0.0, "dimensions_of_bonding": 3, "is_polar": false, "nearest_neighbours_Å": {"Er–S": 2.65, "Eu–S": 3.03}, "neighbours": {"Eu": "8 S at 3.03 to 3.26 Å", "Er1 and Er2": "6 S at 2.65 to 2.74 Å [ErS₆ octahedron, angles 83 to 106°]", "S1, S2 and S3": "3 Er at 2.69 to 2.74 Å and 2 Eu at 3.03 to 3.06 Å", "S4": "3 Er (2 at 2.65 and 1 at 2.68 Å) and 2 Eu at 3.25 and 3.26 Å"}, "shortest_distances_of_other_pairs_Å": {"Eu–Er": 3.82, "Eu–Eu": 3.93, "Er–Er": 3.93}, "lowest_mixture_of_other_formulas": [{"formula": "Er2S3", "space_group": "Ia-3", "share_of_atoms": 0.714, "formation_energy_eV_per_atom": -2.407, "structure_is_by_analogy": true}, {"formula": "EuS", "space_group": "Fm-3m", "share_of_atoms": 0.286, "formation_energy_eV_per_atom": -2.456, "structure_is_from": "the Materials Project"}], "energy_above_that_mixture_meV_per_atom": -35}, "measured": ["Measured: density 6.1 g/cm³ (CaFe2O4 type, directly measured density).", "Measured: density 6.18 g/cm³ (CaFe2O4 type, single crystal, X-ray)."], "structure": {"cell": {"a": 11.856, "b": 3.929, "c": 14.14}, "sites": [["Eu", "4c", 0.2419, 0.25, 0.1627], ["Er", "4c", 0.0658, 0.25, 0.3891], ["Er", "4c", 0.0826, 0.25, 0.9002], ["S", "4c", 0.0883, 0.25, 0.5783], ["S", "4c", 0.2936, 0.25, 0.8246], ["S", "4c", 0.3697, 0.25, 0.529], ["S", "4c", 0.4753, 0.25, 0.2844]], "relaxed_in": "r²SCAN", "before_relaxation": {"source": "a calculated one from the Materials Project", "space_group": "Pnma", "cell": {"a": 11.841, "b": 3.929, "c": 14.143}, "sites": [["Eu", "4c", 0.2429, 0.25, 0.162], ["Er", "4c", 0.0676, 0.25, 0.3894], ["Er", "4c", 0.0811, 0.25, 0.8996], ["S", "4c", 0.0867, 0.25, 0.5787], ["S", "4c", 0.2923, 0.25, 0.8243], ["S", "4c", 0.3691, 0.25, 0.5278], ["S", "4c", 0.4772, 0.25, 0.2843]]}}, "notes_on_the_results": {"notes": ["Through its 8 S, Eu shares faces with 2 Eu and 2 Er, edges with 5 Er, and corners with 2 Eu and 8 Er. Through its 6 S, Er1 shares faces with 2 Eu, edges with 4 Er, and corners with 6 Eu and 4 Er (Er–S–Er 115 to 132°). Through its 6 S, Er2 shares edges with 5 Eu and 4 Er, and corners with 2 Eu and 4 Er (Er–S–Er 115 to 132°).", "The formation energy is relative to distorted bcc Eu (antiferromagnetic in r²SCAN), hcp Er (taken without spin, though weak 5d moments would lower that metal by about 20 meV per atom in r²SCAN with 4f frozen) and orthorhombic S₈.", "The Er₂S₃ in the mixture lies 11 meV per atom below a measured form, which is in space group P2_1/m (COD 1526828).", "Learned potentials relaxed some other structures of this formula and put them higher, and DFT didn't calculate them. The nearest is in space group I-42d, and is estimated to lie about 75 meV per atom higher.", "The relaxed crystal is itself among the listed phases, one from the Materials Project, and the Materials Project or the COD lists a sample in its space group.", "Holding 4f in the core leaves false steps in formation energy from one lanthanide to the next. The energy above the hull mostly cancels these steps. r²SCAN can make the volume of a compound of divalent Eu 5% too small. A frozen 4f shell overstates the lanthanides' contraction. In our r²SCAN tests against measured cells, insulators' volumes were typically 2% too large with Pr or Nd and 1 to 2% too small with Dy to Tm, against 0.5% too large with Y, La or Lu.", "The magnetic order is undecided, since the lowest states are too close to rank with confidence.", "The band gap is direct, at Γ. r²SCAN puts europium's filled 4f states too high, so the real gap may be much wider than r²SCAN's."]}, "run_times": {"relaxation_and_ground_state": ["The learned potential PET-OMat, first guess at the structure, which DFT may not use (28 atoms): 11 s on 4 vCPUs (AMD EPYC).", "Our DFT code, r²SCAN single point (28 atoms, 20 k-points, spin-polarised): 38 s on 4 vCPUs (AMD EPYC).", "Our DFT code, r²SCAN single point, 16 runs (spin-polarised): from 17 s (28 atoms, 32 k-points, light settings) to 50 s (28 atoms, 56 k-points) on 16 vCPUs (AMD EPYC), summing to 8.1 min.", "Our DFT code, r²SCAN relaxation (28 atoms, 32 k-points, spin-polarised, 6 steps): 47 s on 16 vCPUs (AMD EPYC).", "Our DFT code, r²SCAN single point with band energies, 2 runs (28 atoms, 56 k-points, spin-polarised): 53 s (bands at 4 k-points) and 1.9 min (bands at 74 k-points) on 16 vCPUs (AMD EPYC).", "Together these used 3.2 vCPU-hours."]}}